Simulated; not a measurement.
{"formula": "Tl3US4", "space_group": "Cmmm", "property": "effective masses", "method": {"name": "r²SCAN+rVV10 without spin–orbit coupling or phonons, as the bare bands' conductivity masses, averaged over each edge's carriers at 300 K", "program": "The DFT code and BoltzTraP2 26.3.1"}, "notes": ["A carrier's mass is the harmonic mean over directions.", "The distance to the next band is the least at one k-point, among the states within 0.1 eV of the edge.", "The moments are held in their order, which a real crystal may have lost at 300 K. Another order, even of nearly the same energy, can halve or double a heavy mass.", "In reality an actinide's 5f bands are much changed by spin–orbit coupling and by correlation, which are left out, so the figures for any edge that is made of them are only a rough guide.", "The remaining notes are on the crystal's structure and ground state.", "A partly filled 5f shell has several states in r²SCAN, and a calculation can end in one that is up to 0.1 eV per atom above the lowest, with another gap and another ranking of the magnetic orders.", "The ground state's moments on uranium are the spins alone, without the orbital moments that spin–orbit coupling brings. The real moments on uranium, and their order, may be quite different, or they may vanish.", "r²SCAN puts the filled 5f levels of uranium too high and the empty ones too low, so the real gap may be much wider than r²SCAN's.", "The ground state's two gaps alone don't show whether spin–orbit coupling has inverted the bands.", "With spin–orbit coupling a gap in r²SCAN+rVV10 is usually too narrow, unless the bands are inverted, so it needn't be nearer the real one than the gap without.", "r²SCAN+rVV10 can choose the wrong magnetic order, or give one to a crystal that really has none."], "caution": "Some of these results are doubtful; see the notes after them.", "structure": {"cell": {"a": 8.865, "b": 12.27, "c": 4.092}, "sites": [["Tl", "2a", 0, 0, 0], ["Tl", "4f", 0.25, 0.25, 0.5], ["U", "2b", 0.5, 0, 0], ["S", "4h", 0.2973, 0, 0.5], ["S", "4i", 0, 0.2943, 0]], "relaxed_in": "r²SCAN+rVV10", "starting_structure": "a calculated one from the Alexandria database"}, "values": {"electron_mass_mₑ": 7.8, "electron_masses_by_direction_mₑ": {"along a": 5.5, "along c": 8.6, "along b": 12}, "electron_density_of_states_mass_mₑ": 7.5, "effective_density_of_conduction_states_at_300_K_per_cm3": 5.1e+20, "distance_to_the_next_conduction_band_of_its_spin_eV": 0.0, "hole_mass_mₑ": 0.82, "hole_masses_by_direction_mₑ": {"along c": 0.48, "along a": 0.65, "along b": 36}, "hole_density_of_states_mass_mₑ": 2.0, "effective_density_of_valence_states_at_300_K_per_cm3": 7.1e+19, "distance_to_the_next_valence_band_of_its_spin_eV": 0.21}, "ground_state": {"method": "r²SCAN+rVV10", "program": "dft", "energy_above_hull_meV_per_atom": 32, "magnetic_order": "antiferromagnetic"}, "notes_on_the_results": {"notes": ["Spin–orbit coupling, which is left out, takes much of r²SCAN+rVV10's gap, so the real masses may be far from these, and even several times lighter.", "The gap of these bands, 0.37 eV, is well under HSE06's, 0.95, so their edges may be other states than the real ones, or have other shapes.", "The magnetic cell is twice as large as the crystal's primitive cell. That folds the bands, so the next band can be the same one, brought from another wavevector.", "The remaining notes are on the crystal's structure and ground state.", "Another structure of this formula, one built by analogy with a form of Na₃US₄, in space group P2/c, lies 26 meV per atom below the crystal."], "on_the_method": {"known_error": "We have no test on magnets or on bands as narrow as its electrons', whose masses depend strongly on the functional, and whose real carriers often hop as small polarons."}}, "run_times": {"this_property": ["r²SCAN+rVV10 single point with band energies, 6 runs (16 atoms, 192 k-points, spin-polarised): from 13 s (bands at 1 k-point) to 96 s (bands at 320 k-points) on 16 vCPUs (AMD EPYC), summing to 5.0 min.", "BoltzTraP2, band interpolation and Boltzmann transport (16 atoms, 8 bands, 410 irreducible k-points): 6 s on 4 vCPUs (AMD EPYC).", "Together these used 80 vCPU-minutes."]}}